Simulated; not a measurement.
{"formula": "YMn3(BO3)4", "space_group": "R3", "property": "lattice thermal conductivity", "of": {"temperature_K": 300}, "method": {"name": "the phonons' Boltzmann equation with three-phonon, four-phonon and isotope scattering but none by spins, and wave-like tunnelling between branches, on forces from r²SCAN+U", "program": "The DFT code, phono3py 4.13 and FourPhonon 1.3, with our own scripts for the force constants", "known_error": "In our test of r²SCAN near 300 K on 44 crystals that are bonded in three dimensions, it lay typically 13% above single crystals' measured values and 50% above polycrystals', and one in ten was off by a factor of 2. None of those was a metal or a magnet, or held hydrogen."}, "notes": ["The crystal is taken as perfectly ordered, and any mixing of its elements on one kind of site, as in a solid solution, would usually lower the conductivity, and greatly if their masses differ widely.", "The conductivity is a mean over directions, for the perfect lattice as it is at 0 K, whether or not that survives to this temperature.", "The force constants were fitted to the forces in 92 randomly displaced supercells, with Born charges found by perturbation theory with PBEsol+U, on the crystal as relaxed in that, with a U of 3.9 eV on Mn.", "The forces are those of the ferromagnetic state that was calculated, at 0 K. Heat that the spins carry is left out, and so is their scattering of phonons. That scattering would lower the lattice's part, above all where the spins are disordered. In our test at 300 K, MnF₂, MnO and MnTe, and NiO and Fe₂O₃ with a U, came out at 0.7 to 1.4 times their measured conductivities, but Cr₂O₃ at 3.4 times.", "The strongest bonds set the cubic forces' share, which says little of a loosely held atom.", "The carriers' medians are weighted by the heat that each mode carries, and that of the free path needn't be the product of the other two. These medians follow whichever modes still carry the heat, so more scattering can raise them.", "Branches are counted from the lowest at each wavevector.", "The phonons' mesh has 375 wavevectors, and a listed mode's share of the heat is that of all its equivalent wavevectors together. The modes nearest Γ also stand for the longer waves that the mesh misses, so their shares, and those of the lowest frequencies, depend on the mesh.", "Tunnelling between branches is in the conductivity, and is left out of the shares of the heat and of the medians.", "The heat capacity and the diffusivity too are the vibrations' alone.", "Wavevectors q are in the reciprocal axes of the conventional cell.", "The remaining notes are on the crystal's structure and ground state.", "In our tests on oxides, the gap in r²SCAN with a U missed measured ones by 0.5 eV on average, and was about as often too wide as too narrow.", "r²SCAN+U can choose the wrong magnetic order, or give one to a crystal that really has none.", "With a U, an order of the d orbitals can distort a crystal far more than it really does."], "caution": "The crystal's structure or ground state is in some doubt; see the notes after the results.", "structure": {"cell": {"a": 9.433, "c": 7.718}, "sites": [["Y", "3a", 0, 0, 0], ["Mn", "9b", 0.0015, 0.552, 0.0212], ["B", "3a", 0, 0, 0.521], ["B", "9b", 0.1184, 0.337, 0.8593], ["O", "9b", 0.0177, 0.1956, 0.1882], ["O", "9b", 0.0223, 0.602, 0.5684], ["O", "9b", 0.1402, 0.4508, 0.4869], ["O", "9b", 0.1465, 0.1452, 0.5224]], "relaxed_in": "r²SCAN+U (U = 1.7 eV on Mn)", "starting_structure": "a guess, made by putting other elements into a known structure and scaling its cell"}, "values": {"conductivity_W_per_m_K": 3.8, "conductivity_by_axis_W_per_m_K": {"a": 3.7, "b": 3.7, "c": 4.0}, "isotopically_pure_conductivity_W_per_m_K": 3.8, "conductivity_in_100_nm_grains_W_per_m_K": 3.1, "frequency_below_which_heat_is_carried_in_100_nm_grains_cm-1": {"50%": 84, "90%": 258}, "percent_of_heat_by_the_lowest_three_branches_in_100_nm_grains": 62, "lattice_thermal_diffusivity_mm2_per_s": 1.4, "isochoric_heat_capacity_MJ_per_m3_K": 2.65, "heat_carriers": {"median_free_path_nm": 20, "median_speed_km_per_s": 3.4, "median_lifetime_ps": 5.5, "percent_of_heat_capacity_that_carries_half_the_heat": 0.74}, "frequency_below_which_heat_is_carried_cm-1": {"50%": 78, "90%": 233}, "percent_of_heat_by_frequency_cm-1": {"0 to 50": 25, "50 to 100": 40, "100 to 150": 14, "150 to 200": 6, "200 to 250": 6, "250 to 300": 4, "over 300": 5}, "percent_of_heat_by_branch": {"1": 24, "2": 26, "3": 20, "4": 5, "5": 3, "6": 3, "7 to 60": 19}, "modes_that_carry_the_most_heat": [{"branch": 3, "at": "q = (1/5, 0, 0)", "equivalent_wavevectors": 6, "frequency_cm-1": 66, "speed_km_per_s": 7.4, "lifetime_ps": 6.9, "percent_of_heat": 6.5}, {"branch": 1, "at": "q = (1/5, 0, 1/5)", "equivalent_wavevectors": 6, "frequency_cm-1": 43, "speed_km_per_s": 3.6, "lifetime_ps": 22, "percent_of_heat": 4.7}, {"branch": 2, "at": "q = (1/5, 0, 0)", "equivalent_wavevectors": 6, "frequency_cm-1": 35, "speed_km_per_s": 4.2, "lifetime_ps": 14, "percent_of_heat": 4.5}, {"branch": 3, "at": "q = (0, 0, 1/5)", "equivalent_wavevectors": 2, "frequency_cm-1": 58, "speed_km_per_s": 6.6, "lifetime_ps": 15, "percent_of_heat": 4.5}, {"branch": 2, "at": "q = (1/5, 0, 1/5)", "equivalent_wavevectors": 6, "frequency_cm-1": 45, "speed_km_per_s": 3.6, "lifetime_ps": 20, "percent_of_heat": 4.2}, {"branch": 3, "at": "q = (0, 1/5, 1/5)", "equivalent_wavevectors": 6, "frequency_cm-1": 84, "speed_km_per_s": 6.4, "lifetime_ps": 6.2, "percent_of_heat": 4.2}, {"branch": 1, "at": "q = (1/5, 0, 0)", "equivalent_wavevectors": 6, "frequency_cm-1": 29, "speed_km_per_s": 3.5, "lifetime_ps": 17, "percent_of_heat": 3.5}, {"branch": 3, "at": "q = (1/5, 0, 1/5)", "equivalent_wavevectors": 6, "frequency_cm-1": 84, "speed_km_per_s": 6.2, "lifetime_ps": 3.8, "percent_of_heat": 2.3}], "heat_capacity_weighted_anharmonic_linewidth_percent_of_frequency": 2.0, "cubic_forces_at_classical_thermal_displacements_percent_of_harmonic": 13, "four_phonon_percent_of_heat_carrying_phonons_scattering": 6, "tunnelling_percent_of_conductivity": 16}, "ground_state": {"method": "r²SCAN+U", "program": "dft", "energy_above_hull_meV_per_atom": 28, "magnetic_order": "ferromagnetic"}, "notes_on_the_results": {"notes": ["The conductivity would be 5% higher without four-phonon scattering, and unchanged in the relaxation-time approximation.", "Our own correction for the longest sound waves, which phono3py's mesh samples poorly, gives 14% of the conductivity.", "The grains' walls are taken to scatter every phonon. The conductivity in grains includes 0.60 W/(m K) of tunnelling, which was calculated again with the walls' scattering added to the modes' widths.", "Tunnelling isn't calculated again for the mean values without four-phonon scattering and with one isotope of each element, but is held at 0.60 W/(m K).", "By the fitted force constants, the lowest optical mode at Γ is 107 cm⁻¹, moving the atoms mostly perpendicular to c, with 43% of its kinetic energy on Y, 32% on O and 23% on Mn; and the lowest mode of the waves that double the cell, at q = (1/2, 0, 1/2), is 87 cm⁻¹, with 40% of its kinetic energy on Y, 28% on O and 27% on Mn. A mode can be low because its atoms are heavy, so these shares needn't show which atom is held most loosely.", "A separate calculation of its harmonic spectrum, by frozen waves, found no imaginary mode at its own wavevectors.", "The remaining notes are on the crystal's structure and ground state.", "The crystal's relaxation began in space group R32 with 20 atoms in the primitive cell, and didn't keep that symmetry."]}, "run_times": {"this_property": ["Drawing of randomly displaced supercells: 2 s on 4 vCPUs (AMD EPYC).", "r²SCAN+U single point, 96 runs (spin-polarised): from 17 s (60 atoms, 9 k-points) to 72 s (100 atoms, 9 k-points) on 16 vCPUs (AMD EPYC), summing to 56 min.", "PBEsol+U single point, 4 runs (20 atoms, spin-polarised): from 7 s (3×3×3 k-mesh, light settings) to 16 s (54 k-points) on 4 vCPUs, summing to 48 s.", "PBEsol+U single point (20 atoms, 6×6×6 k-mesh, spin-polarised): 16 s on 16 vCPUs (AMD EPYC).", "PBEsol+U search for the lowest filling of the orbitals, 2 runs (20 atoms, 3×3×3 k-mesh, spin-polarised, light settings): 7 to 9 s each on 4 vCPUs.", "PBEsol+U relaxation (20 atoms, 100 k-points, spin-polarised, 6 steps): 18 s on 16 vCPUs (AMD EPYC).", "PBEsol+U single point with band energies, 3 runs (20 atoms, 6×6×6 k-mesh, spin-polarised): from 18 s (bands at 30 k-points) to 34 s (bands at 137 k-points) on 16 vCPUs (AMD EPYC), summing to 72 s.", "PBEsol+U DFPT permittivity and Born charges with their ground state (20 atoms, 5×5×5 k-mesh, further k-points of its own for the field's response, spin-polarised): 58 s on 16 vCPUs (AMD EPYC).", "phono3py and FourPhonon, phonon Boltzmann transport with three-phonon scattering and randomly sampled four-phonon processes, after a fit of force constants to given forces (20 atoms, 375 three-phonon q-points): 4.9 min on 16 vCPUs (AMD EPYC).", "Together these used 17 vCPU-hours."]}}